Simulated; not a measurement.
{"formula": "SnF3", "space_group": "Fm-3m", "property": "phonon spectrum", "method": {"name": "harmonic phonons by finite displacements in r²SCAN", "program": "Our DFT code for the forces and phonopy 4.13 for the interpolation, with our own scripts for the force constants and sums", "known_error": "In our tests of r²SCAN, 11 of 136 crystals with a measured structure had an imaginary mode, and in 7 crystals whose lowest mode was at 20i to 73i cm⁻¹, VASP's lay within 9 cm⁻¹ of it."}, "notes": ["The force constants are from frozen waves at 6 distinct wavevectors, on a superlattice that is at least 17 Å across.", "The LO–TO splitting is from Born charges and ε∞ found by perturbation theory in our DFT code with r²SCAN.", "The optical frequencies at Γ are without the shift of the longitudinal modes.", "The zone's boundary is listed only where a wave doubles the cell.", "The dispersion's lines are in the reciprocal axes of the conventional cell, and run from Γ up to the wave that doubles the primitive cell. A point with * is interpolated, which is least sure for the lowest branches, and can make a real mode imaginary. At ζ = 0 the longitudinal modes have their shift for that direction.", "A negative frequency is an imaginary one.", "The values leave out spin–orbit coupling.", "The remaining notes are on the crystal's structure and ground state.", "A real form can lie above another if it is made at high pressure or temperature. DFT can also misrank two forms, as r²SCAN puts rutile above anatase, and hcp Co above bcc.", "The gap of a halide in r²SCAN is typically 25 to 35% too narrow, by our tests."], "caution": "Some of these results are doubtful; see the notes after them.", "values": {"has_imaginary_modes": true, "most_imaginary_frequency_cm-1": -56, "most_imaginary_at": "X", "highest_frequency_cm-1": 593, "optical_frequencies_at_gamma_cm-1": [-28, -28, -28, 109, 109, 109, 127, 127, 127, 215, 215, 215, 221, 221, 221, 446, 446, 485, 485, 485, 566], "highest_longitudinal_frequency_at_gamma_cm-1": 583, "frequencies_at_zone_boundary_cm-1": {"X": [-56, -27, -18, -18, 50, 50, 76, 81, 81, 130, 130, 131, 201, 201, 219, 238, 238, 264, 446, 485, 485, 486, 525, 562], "L": [-40, -40, 20, 77, 77, 100, 100, 104, 123, 134, 135, 135, 206, 206, 213, 223, 223, 248, 383, 383, 523, 523, 554, 593]}, "dispersion_cm-1": {"(ζ, 0, 0)": {"ζ = 0": [-28, -28, -28, 0, 0, 0, 109, 109, 127, 127, 127, 171, 215, 215, 215, 221, 221, 225, 446, 446, 485, 485, 566, 583], "ζ = 1/4*": [-28, -28, -28, 10, 10, 53, 107, 107, 128, 128, 128, 160, 210, 210, 215, 226, 226, 227, 441, 446, 485, 485, 563, 585], "ζ = 1/2": [-28, -25, -25, 21, 21, 70, 101, 101, 129, 129, 129, 130, 204, 204, 217, 232, 232, 240, 439, 446, 485, 485, 562, 577], "ζ = 3/4*": [-27, -20, -20, 19, 38, 38, 90, 90, 94, 130, 130, 130, 201, 201, 218, 236, 236, 257, 446, 460, 485, 485, 551, 562], "ζ = 1": [-56, -27, -18, -18, 50, 50, 76, 81, 81, 130, 130, 131, 201, 201, 219, 238, 238, 264, 446, 485, 485, 486, 525, 562]}, "(ζ, ζ, 0)": {"ζ = 0": [-28, -28, -28, 0, 0, 0, 109, 109, 127, 127, 127, 171, 215, 215, 215, 221, 221, 225, 446, 446, 485, 485, 566, 583], "ζ = 1/4*": [-34, -29, -21, 14, 49, 59, 106, 106, 126, 128, 130, 158, 208, 212, 212, 219, 230, 232, 419, 444, 485, 502, 561, 586], "ζ = 1/2": [-44, -33, 23, 28, 73, 89, 96, 98, 124, 127, 131, 139, 203, 207, 208, 223, 242, 245, 383, 443, 485, 523, 558, 583], "ζ = 3/4*": [-52, -34, 42, 43, 51, 61, 83, 86, 97, 129, 131, 136, 201, 202, 211, 231, 244, 258, 409, 459, 486, 511, 552, 566], "ζ = 1": [-56, -27, -18, -18, 50, 50, 76, 81, 81, 130, 130, 131, 201, 201, 219, 238, 238, 264, 446, 485, 485, 486, 525, 562]}, "(ζ, ζ, ζ)": {"ζ = 0": [-28, -28, -28, 0, 0, 0, 109, 109, 127, 127, 127, 171, 215, 215, 215, 221, 221, 225, 446, 446, 485, 485, 566, 583], "ζ = 1/8*": [-30, -30, -25, 27, 27, 35, 108, 108, 126, 128, 128, 166, 212, 212, 214, 222, 222, 229, 438, 438, 490, 490, 563, 585], "ζ = 1/4*": [-34, -34, -14, 50, 50, 66, 105, 105, 125, 131, 131, 156, 209, 209, 213, 223, 223, 238, 417, 417, 504, 504, 558, 589], "ζ = 3/8*": [-38, -38, 15, 69, 69, 91, 102, 102, 123, 134, 134, 143, 207, 207, 213, 223, 223, 245, 393, 393, 517, 517, 555, 592], "ζ = 1/2": [-40, -40, 20, 77, 77, 100, 100, 104, 123, 134, 135, 135, 206, 206, 213, 223, 223, 248, 383, 383, 523, 523, 554, 593]}}, "density_of_states": {"bin_width_cm-1": 40, "percent_of_modes": [6, 8, 12, 14, 0, 20, 5, 0, 0, 2, 4, 2, 8, 4, 5], "percent_imaginary": 9.3}, "mean_frequency_cm-1": null, "zero_point_energy_meV_per_atom": null, "vibrational_entropy_J_per_K_mol_atoms": null, "isochoric_heat_capacity_J_per_K_mol_atoms": null}, "structure": {"cell": {"a": 8.703}, "sites": [["Sn", "4a", 0, 0, 0], ["Sn", "4b", 0.5, 0.5, 0.5], ["F", "24e", 0.2273, 0, 0]], "relaxed_in": "r²SCAN", "starting_structure": "a calculated one from the Materials Project"}, "ground_state": {"method": "r²SCAN", "program": "our DFT code", "energy_above_hull_meV_per_atom": 36, "magnetic_order": "none"}, "notes_on_the_results": {"notes": ["There are imaginary modes at 6 of the 6 wavevectors that were calculated. The lowest calculated mode is 56i cm⁻¹ at X. It has 63% of its kinetic energy on F and 37% on Sn, and moves the atoms mostly along the wavevector. F moves furthest. So the crystal would distort at 0 K, unless zero-point motion prevents it. Heat can make such a structure stable, which harmonic phonons can't show.", "The sums over the modes don't count as values, since they need every mode to be real. With every imaginary mode, which is 9.3% of all, taken as a real one of the same size, the sums over the zone give a mean frequency of 220 cm⁻¹, a zero-point energy of 40.9 meV per atom, and at 298 K an entropy of 35.0 and a heat capacity of 21.9 J/(K·mol of atoms). The lowest gap in the spectrum runs from 171 to 201 cm⁻¹.", "The remaining notes are on the crystal's structure and ground state.", "The crystal lies 36 meV per atom above another structure of this formula, one built by analogy with a form of SnGeF₆, in space group C2/c."]}, "run_times": {"this_property": ["Our DFT code, r²SCAN single point, 5 runs (8 atoms, 128 k-points): 8 to 19 s each on 4 vCPUs (AMD EPYC), summing to 81 s.", "Our DFT code, r²SCAN single point, 17 runs: from 10 s (16 atoms, 64 k-points) to 32 s (32 atoms, 32 k-points) on 16 vCPUs (AMD EPYC), summing to 5.2 min.", "Our DFT code, r²SCAN DFPT permittivity and Born charges with their ground state (8 atoms, 4×4×4 k-mesh, further k-points of its own for the field's response): 15 s on 4 vCPUs (AMD EPYC).", "phonopy, phonon spectrum and thermal properties from given force constants (8 atoms): 3 s on 4 vCPUs (AMD EPYC).", "phonopy, phonon density of states from given force constants (8 atoms): 3 s on 4 vCPUs (AMD EPYC).", "phonopy, phonon dispersion from given force constants (8 atoms): 2 s on 4 vCPUs (AMD EPYC).", "Together these used 90 vCPU-minutes."]}}